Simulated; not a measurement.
{"formula": "Ca4Si2O7F2", "space_group": "P2_1/c", "property": "point defect", "of": {"defect": "interstitial O"}, "method": {"name": "r²SCAN supercell at one k-point, searched from several starting structures in PBEsol, relaxed in VASP, given its energies by single points in our DFT code, corrected for its size, and set against HSE06's band edges", "program": "VASP 6.6.1 for the supercells' structures, with our DFT code for their energies, our DFT code for the band edges and the permittivity, and pydefect 0.10.1 for the correction", "known_error": "This sort of defect wasn't checked systematically, but donors' levels deeper than 0.1 eV were 0.4 eV from measured ones on average, and anion vacancies' 0.6 eV; formation energies were 0.5 eV off for Schottky and Frenkel pairs, nearly all in halides, and a like calculation of neutral oxygen vacancies was 0.8 eV off. All those tests but the oxygen vacancies' had VASP's energies for the supercells, and not our DFT code's. The cells weren't relaxed again in our DFT code, which would usually change the energies only slightly. A capture's relaxation and emission peak are more sensitive to that."}, "notes": ["Charges from +2 to −2 were calculated, in a supercell of 120 atoms whose images lie 11.0 Å apart. There, at one mean-value k-point, away from Γ, VASP relaxed 22 defect structures with PBEsol, and then, with r²SCAN, the best at each charge that the defect held. A relaxation stops, often at its first step in the second functional, once it is predicted to gain under 4 meV more in the first or 8 meV in the second, and that gain is counted. One that runs out of steps may have up to 50 meV left. The size correction (after Kumagai and Oba) uses a static permittivity of 7.8 to 9.0 by axis.", "The remaining notes are on the crystal's structure and ground state.", "The gap in r²SCAN is typically 20 to 30% too narrow, by our tests."], "structure": {"cell": {"a": 7.524, "b": 10.527, "c": 10.88, "beta": 109.5}, "sites": [["Ca", "4e", 0.0296, 0.0847, 0.3159], ["Ca", "4e", 0.1639, 0.6326, 0.586], ["Ca", "4e", 0.3298, 0.1351, 0.9239], ["Ca", "4e", 0.4703, 0.5964, 0.2007], ["Si", "4e", 0.227, 0.194, 0.6326], ["Si", "4e", 0.3477, 0.6918, 0.8778], ["O", "4e", 0.0887, 0.2358, 0.4904], ["O", "4e", 0.2184, 0.0467, 0.67], ["O", "4e", 0.2291, 0.2187, 0.2559], ["O", "4e", 0.2209, 0.7195, 0.2599], ["O", "4e", 0.3024, 0.5447, 0.8374], ["O", "4e", 0.3612, 0.7324, 0.0242], ["O", "4e", 0.4363, 0.2292, 0.6209], ["F", "4e", 0.0748, -0.0005, 0.8968], ["F", "4e", 0.4274, 0.505, 0.6003]], "relaxed_in": "r²SCAN", "starting_structure": "a measured one from the Crystallography Open Database"}, "values": {"host_band_gap_eV": 6.45, "stable_charges": [2, 1, 0, -2], "transition_levels": [{"charges": "+2/+1", "above_valence_band_eV": 0.34, "below_conduction_band_eV": 6.12}, {"charges": "+1/0", "above_valence_band_eV": 1.05, "below_conduction_band_eV": 5.4}, {"charges": "0/-2", "above_valence_band_eV": 2.85, "below_conduction_band_eV": 3.6}], "formation_energy_with_fermi_level_at_valence_band_top_eV": {"+2": 0.8, "+1": 1.14, "0": 2.19, "-1": 5.46, "-2": 7.9}, "formation_energy_with_fermi_level_in_mid_gap_eV": 1.45, "growth_for_these_energies": {"favours_the_defect": "most", "chemical_potentials_from_elements_at_0_K_eV": {"O": -1.1}, "in_equilibrium_with": ["O₂ gas at 1000 K and 1 bar"]}, "opposite_growth": {"chemical_potentials_from_elements_at_0_K_eV": {"O": -4.96}, "in_equilibrium_with": ["elemental Si", "solid CaF₂ from the Materials Project", "solid Ca₂SiO₄ from the Materials Project"], "adds_to_formation_energy_eV": 3.86}, "unpaired_electrons": {"+2": 0, "+1": 1, "0": 0, "-2": 0}, "capture_of_a_carrier": {"charge_before": -1, "captures": "hole", "zero_phonon_line_eV": 3.27, "relaxation_energy_eV": null, "mean_phonon_energy_meV": null, "huang_rhys_factor": null, "classical_barrier_to_nonradiative_capture_eV": null, "emission_peak_if_radiative_eV": null, "emission_width_at_300_K_eV": null}}, "ground_state": {"method": "r²SCAN", "program": "our DFT code", "energy_above_hull_meV_per_atom": 0, "magnetic_order": "none"}, "notes_on_the_results": {"notes": ["Aligned by the mean electrostatic potential, HSE06's valence-band top lies 0.79 eV below r²SCAN's, and its conduction-band bottom 0.30 eV above r²SCAN's, whose gap is 5.36 eV with the supercell's settings. Unless it is said below, a deep level stays put while those edges move, so its depth changes by that edge's shift.", "The formation energies and levels are from single points in our DFT code with r²SCAN, at the same k-point, on the structures that VASP relaxed: the perfect cell's and the defect's at charges of +2, +1, 0, −1 and −2. The elements' energies are our DFT code's too, as the chemical potentials are. The structures, the spins, the orbitals that decide which states count and the relaxation that follows a capture are VASP's. So are r²SCAN's own gap and band edges above, and the energy by which the perfect crystal traps a carrier, which therefore compares only roughly with the energies here.", "The level (0/−2) takes more than one electron at once (negative U), and there the charge −1 lies 0.41 eV higher.", "At a charge of −2, it has 2 Si at 1.68 to 1.76 Å and 1 Ca at 2.39 Å. At a charge of 0, it has 1 O at 1.50 Å. At a charge of +1, with one unpaired electron and 54% of the atoms' spin on one O, it has 1 O at 1.40 Å. At a charge of +2, it has 2 O at 1.46 Å, and one O atom has moved 1.0 Å towards it.", "From its element at 0 K, whatever else that would form, it costs 1.10 eV less.", "At a charge of −1 the defect can capture a hole from the valence-band top, which frees 3.27 eV. The energy that the atoms then give to phonons is uncertain, since before they move the captured carrier may lie partly in a band, so it isn't given, and nor is what follows from it. Any error in HSE06's gap passes into these energies. This capture is at the level (0/−1), 3.27 eV above the valence-band top and 3.18 eV below the conduction-band bottom. That isn't among the levels above, since the state at a charge of −1 misses being stable by 0.41 eV where it comes nearest. In that state, with one unpaired electron and 61% of the atoms' spin on one O, it has 2 Si at 1.88 Å and 1 Ca at 2.63 Å. The hole is taken from its band's edge, though by this method it first traps itself in this crystal, by 1.17 eV, which would lower the zero-phonon line by as much.", "F₂ and O₂ are taken as no richer than at 1000 K and 1 bar, and all else is at 0 K. With the Fermi level less than 2.50 eV below the conduction-band bottom its energy is below zero, so it would form until it had pushed the Fermi level back.", "The level (+2/+1) lies inside r²SCAN's own valence band, and would leave the gap if it moved with that edge to HSE06's. By this method, the last hole at a charge of +2 and +1 is bound hardly more deeply, if at all, than one that traps itself in the perfect crystal, which gains 1.17 eV with its self-interaction avoided. So it may belong or pass to the host, and those charges may not be stable. Each charge's spin was chosen at a k-point that splits degenerate levels, and in PBEsol unless another came close there, so a higher one may be the true one. Only its likeliest places were calculated, so a lower one may have been missed. Only the nearest neighbours are listed, so longer bonds may be left out. HSE06 often makes so wide a gap too narrow, by a few tenths of an eV or, in the widest, by over 2 eV, so levels may lie further from one edge or both than is given, and one just inside the true gap may be missed. The edges' error also passes into the formation energies of charged states, and of those with a shallow or localised carrier."]}, "run_times": {"this_property": ["Our DFT code, r²SCAN single point (60 atoms, 20 k-points): 13 s on 16 vCPUs (AMD EPYC).", "Our DFT code, HSE06 single point with band energies (60 atoms, 6 k-points, bands at 1 k-point): 3.2 min on 32 vCPUs (AMD EPYC).", "Our DFT code, r²SCAN single point with band energies (60 atoms, 24 k-points, bands at 4 k-points): 23 s on 16 vCPUs (AMD EPYC).", "Our DFT code, r²SCAN DFPT Γ-point phonons, permittivity and Born charges with their ground state (60 atoms, 20 k-points, further k-points of its own for the field's response): 6.3 min on 16 vCPUs (AMD EPYC).", "pydefect, finite-size charge corrections, 19 runs: 2 to 3 s each on 4 vCPUs, summing to 43 s.", "Our DFT code, r²SCAN single point, 6 runs (1 k-point): from 72 s (120 atoms) to 5.1 min (121 atoms, spin-polarised, charged cell) on 4 vCPUs (Intel Xeon), summing to 18 min.", "Its runs, timed or not, include those on the perfect crystal, and any on an element, but not those behind its hull of competing phases."]}}